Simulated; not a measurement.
{"formula": "NiHg", "space_group": "Pm-3m", "property": "Bader charges", "method": {"name": "r²SCAN, with Bader's analysis of the density", "program": "our DFT code", "known_error": "In our tests on over 100 crystals, our DFT code's and VASP's mean charges of an element differed by 0.01 e in the median, and by about 0.3 e at most, in perchlorates, where our DFT code's match a calculation with all the electrons."}, "notes": ["A Bader charge is not an oxidation state: in a salt it's usually smaller, and in an alloy it also counts how the atoms share the space.", "Our own script averages the atoms' charges, and gives any maximum of the density on a bond between two like atoms of a non-metal or metalloid to those atoms.", "Electrons between the atoms, as in an electride, count as an atom's unless the density has a maximum there.", "The values leave out spin–orbit coupling."], "structure": {"cell": {"a": 3.111}, "sites": [["Ni", "1a", 0, 0, 0], ["Hg", "1b", 0.5, 0.5, 0.5]], "relaxed_in": "r²SCAN", "starting_structure": "a calculated one from the Materials Project"}, "values": {"mean_charges_e": {"Ni": 0.17, "Hg": -0.17}, "mean_basin_volumes_Å3": {"Ni": 11.8, "Hg": 18.3}}, "ground_state": {"method": "r²SCAN", "program": "our DFT code", "energy_above_hull_meV_per_atom": 234, "magnetic_order": "none"}, "notes_on_the_results": {"notes": ["The remaining notes are on the crystal's structure and ground state.", "The crystal's relaxation began in space group P4/mmm with 2 atoms in the primitive cell, and ended within 0.03 Å of the higher symmetry of space group Pm-3m."]}, "run_times": {"this_property": ["Our DFT code, r²SCAN single point with Bader charges (2 atoms, 6,750 k-points): 5 s on 4 vCPUs (AMD EPYC)."]}}